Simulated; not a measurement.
{"formula": "Bi3OBr7", "space_group": "P3m1", "property": "spin–orbit splittings at the band edges", "method": {"name": "r²SCAN with spin–orbit coupling", "program": "dft", "known_error": "In our tests on 11 semiconductors with no atom heavier than tellurium, r²SCAN's split-off energies were typically 5% under the measured ones (in Carrier and Wei, arXiv:cond-mat/0403409), while its gaps are usually too narrow, and its spin splittings have had only one test against measurement (Sakano et al., arXiv:1205.3005)."}, "notes": ["The bands, and so the gap, were made self-consistent with spin–orbit coupling, with no atom moved.", "Coordinates of k are in the reciprocal axes of the conventional cell.", "The remaining notes are on the crystal's structure and ground state.", "The gap of a halide in r²SCAN+rVV10 is typically 25 to 35% too narrow, by our tests.", "With spin–orbit coupling a gap in r²SCAN+rVV10 is usually too narrow, so it needn't be nearer the real one than the gap without."], "values": {"r²SCAN_gap_without_the_coupling_eV": 2.33, "r²SCAN_gap_with_the_coupling_eV": 1.74, "valence_top_at": "H", "conduction_bottom_at": "near k = (0.04, 0.04, 0.5)", "valence_spin_splitting_meV": 9, "conduction_spin_splitting_meV": 130, "conduction_spin_splitting_coefficient_α_eV_Å": 0.98}, "structure": {"cell": {"a": 7.972, "c": 6.405}, "sites": [["Bi", "3d", 0.1545, 0.8455, 0], ["O", "1a", 0, 0, 0.1114], ["Br", "1b", "1/3", "2/3", 0.726], ["Br", "3d", 0.5059, 0.4941, 0.2513], ["Br", "3d", 0.8312, 0.1688, 0.7199]], "relaxed_in": "r²SCAN+rVV10", "starting_structure": "a calculated one from the Alexandria database"}, "ground_state": {"method": "r²SCAN+rVV10", "program": "dft", "energy_above_hull_meV_per_atom": 87, "magnetic_order": "none"}, "notes_on_the_results": {"notes": ["Without the coupling, neither edge is a threefold level that lies clear of the other bands, so no split-off energy is given.", "Spins at the valence edge: the band's two branches lie 8.9 meV apart. The edge is a valley away from the k-points at which time reversal makes them meet, so it has no linear coefficient. Of such points the band comes nearest to the edge at L, 57 meV lower, near which its branches part by 2αk, with α of 0.23 eV Å along [2 1 2], 0.08 along [0 1 0], and next to nothing at right angles to both.", "Spins at the conduction edge: the band's two branches lie 127 meV apart. The edge lies 0.066 Å⁻¹ from A, where time reversal makes them meet, and 28 meV lower than the band there. Near A they part by 2αk, with a linear coefficient α of 0.98 eV Å across [0 0 1] and next to nothing along it. The spins circle round the point at right angles to k, in Rashba's pattern. Their component along any one axis makes up at most 50% of their squared length, with each direction of k weighted by its splitting squared. Rashba's pattern makes up 100% of the spins' squared length, with the same weights."]}, "run_times": {"this_property": ["r²SCAN single point, 2 runs (11 atoms): 9 s (36 k-points) and 14 s (150 k-points) on 4 vCPUs (Intel Xeon).", "r²SCAN single point with band energies, 2 runs (11 atoms, 36 k-points): 16 s (bands at 23 k-points) and 20 s (bands at 53 k-points) on 4 vCPUs (Intel Xeon).", "r²SCAN+SOC single point with band energies (11 atoms, 36 k-points, with a search for the band edges over many further k-points): 52 s on 16 vCPUs (Intel Xeon).", "Together these used 18 vCPU-minutes."]}}